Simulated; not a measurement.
{"formula": "Sc4TiCu5", "space_group": "P4/mmm", "property": "Bader charges", "method": {"name": "r²SCAN, with Bader's analysis of the density", "program": "our DFT code", "known_error": "In our tests on over 100 crystals, our DFT code's and VASP's mean charges of an element differed by 0.01 e in the median, and by about 0.3 e at most, in perchlorates, where our DFT code's match a calculation with all the electrons."}, "notes": ["Sites are numbered by element in the order of the structure's list, and are given only where an element's atoms differ by 0.05 e or more.", "A Bader charge is not an oxidation state: in a salt it's usually smaller, and in an alloy it also counts how the atoms share the space.", "Our own script averages the atoms' charges, and gives any maximum of the density on a bond between two like atoms of a non-metal or metalloid to those atoms.", "Electrons between the atoms, as in an electride, count as an atom's unless the density has a maximum there.", "The remaining notes are on the crystal's structure and ground state.", "r²SCAN can give a metal moments that are too large, or that the real one lacks, and can choose the wrong order."], "caution": "The crystal's structure or ground state is in some doubt; see the notes after the results.", "structure": {"cell": {"a": 3.204, "c": 15.989}, "sites": [["Sc", "2g", 0, 0, 0.1928], ["Sc", "2g", 0, 0, 0.3977], ["Ti", "1a", 0, 0, 0], ["Cu", "1d", 0.5, 0.5, 0.5], ["Cu", "2h", 0.5, 0.5, 0.0881], ["Cu", "2h", 0.5, 0.5, 0.2959]], "relaxed_in": "r²SCAN", "starting_structure": "a calculated one from the Alexandria database"}, "values": {"mean_charges_e": {"Sc": 1.49, "Ti": 1.19, "Cu": -1.43}, "charges_of_unlike_sites_e": {"Cu1": -1.49, "Cu2": -1.33, "Cu3": -1.49}, "mean_basin_volumes_Å3": {"Sc": 11.5, "Ti": 11.8, "Cu": 21.2}}, "ground_state": {"method": "r²SCAN", "program": "our DFT code", "energy_above_hull_meV_per_atom": 24, "magnetic_order": "ferromagnetic", "kind_of_order_is_decided_in_this_method": false}, "notes_on_the_results": {"notes": ["The remaining notes are on the crystal's structure and ground state.", "The magnetic order is undecided, since the lowest states are too close to rank with confidence."]}, "run_times": {"this_property": ["Our DFT code, r²SCAN single point with Bader charges (10 atoms, 512 k-points, spin-polarised): 1.9 min on 4 vCPUs (AMD EPYC)."]}}